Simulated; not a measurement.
{"formula": "CsPbI3", "space_group": "Pnma", "property": "relaxed structure and ground state", "method": {"name": "SCAN", "program": "VASP 6.6.1", "in_general": "The crystal is relaxed with density functional theory in VASP, a plane-wave PAW code, using SCAN, a meta-GGA functional, with spin. DFT starts from a learned potential's guess (PET-MAD or PET-OMat) where that lies near the starting structure, and from the starting structure too where the guess goes far. A few collinear magnetic orders are tried wherever a moment survives, and the relaxation keeps the starting symmetry unless such an order lowers it. All this is at 0 K, for perfectly ordered crystals, without zero-point energy, spin–orbit coupling, a Hubbard U or long-range dispersion forces. VASP gives the energies, forces and stresses, and our own optimiser moves the atoms and the cell, with the stress corrected for the finite cutoff.", "caveats": ["Spin–orbit coupling, which is left out, may narrow this gap. In our tests on 186 insulators with lead, pooled over methods from PBE and r²SCAN to hybrids and G₀W₀, it took 0.3 eV off the gap in the median, and up to 1.4.", "Two forms have this group. This is the yellow one, and the black perovskite is calculated apart."]}, "structure": {"cell": {"a": 10.592, "b": 4.829, "c": 17.932}, "sites": [["Cs", "4c", 0.0833, 0.25, 0.172], ["Pb", "4c", 0.3381, 0.25, 0.9396], ["I", "4c", 0.2013, 0.25, 0.7877], ["I", "4c", 0.3372, 0.25, 0.5019], ["I", "4c", 0.4707, 0.25, 0.1123]], "relaxed_in": "SCAN", "starting_structure": "a measured one from the Crystallography Open Database", "before_relaxation": {"space_group": "Pnma", "cell": {"a": 10.45, "b": 4.796, "c": 17.76}, "sites": [["Cs", "4c", 0.0843, 0.25, 0.1709], ["Pb", "4c", 0.3397, 0.25, 0.938], ["I", "4c", 0.2009, 0.25, 0.7872], ["I", "4c", 0.3367, 0.25, 0.5016], ["I", "4c", 0.4681, 0.25, 0.1145]]}}, "values": {"volume_Å3_per_atom": 45.86, "density_g_per_cm3": 5.22, "formation_energy_eV_per_atom": -1.129, "band_gap_eV": 2.74, "least_direct_gap_eV": 2.78, "magnetic_order": "none"}, "measured": ["Measured at 295 K: a = 10.450 Å, b = 4.796 Å and c = 17.760 Å (Straus et al., Journal of the American Chemical Society, 2019; COD 4127358). The relaxed volume is 3.0% larger. In the measured cell, the relaxed fractional coordinates put every atom within 0.05 Å of its measured place."], "notes_on_the_results": {"notes": ["Relaxed CsPbI₃: space group Pnma, 20 atoms in the primitive cell, 45.86 Å³ per atom, 5.22 g/cm³", "Neighbours: Cs has 9 I at 3.92 to 4.24 Å. Pb has 6 I at 3.08 to 3.40 Å [PbI₆ octahedron, uneven bonds, angles 84 to 96°]. I1 has 1 Pb at 3.08 Å and 4 Cs (2 at 3.92 and 2 at 3.93 Å). I2 has 2 Pb at 3.24 Å (96° apart) and 3 Cs (2 at 3.98 and 1 at 4.06 Å). I3 has 3 Pb (2 at 3.29 and 1 at 3.40 Å) and 2 Cs at 4.05 and 4.24 Å.", "Formation energy: −1.129 eV per atom, from bcc Cs (space group Im-3m), fcc Pb (space group Fm-3m) and solid I₂ (space group Cmce).", "Magnetism: no moments survive from a start with parallel spins.", "Band gap (SCAN): 2.74 eV, indirect, from a point near k = (0, 0.17, 0) to the zone-boundary point k = (0.5, 0, 0.5). The least direct gap is 2.78 eV, at a point near k = (0.39, 0, 0). Spin–orbit coupling, which is left out, may narrow this gap. In our tests on 186 insulators with lead, pooled over methods from PBE and r²SCAN to hybrids and G₀W₀, it took 0.3 eV off the gap in the median, and up to 1.4. Here k is in the reciprocal axes of the conventional cell."]}, "run_times": {"this_calculation": ["VASP, SCAN single point (20 atoms, 6 k-points, spin-polarised, light settings): 12 min on 4 vCPUs (AMD EPYC).", "The learned potential PET-OMat, finite-difference Hessian to precondition DFT's relaxation, 2 runs (20 atoms): 9 to 13 s each on 4 vCPUs (AMD EPYC).", "VASP, SCAN relaxation, 2 runs (20 atoms): 6.3 min (6 k-points, 4 steps) and 8.7 min (30 k-points, 3 steps) on 16 vCPUs.", "VASP, SCAN single point with band energies (20 atoms, 12 k-points, bands at 76 k-points): 27 min on 16 vCPUs (AMD EPYC).", "Together these used 12 vCPU-hours."]}}